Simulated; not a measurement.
{"formula": "MnSiN2", "space_group": "Pna2_1", "property": "vacancy", "of": {"defect": "Si vacancy", "ends_as": "Mn on Si's site, 4.2 Å from a vacancy of Mn", "charge": 0}, "method": {"name": "r²SCAN supercell, relaxed in a fixed cell", "program": "dft", "known_error": "In 25 pure metals the vacancy's energy was 0.3 eV from the measured one on average and up to 1.1 eV off, and five vacancies other than O's in compounds with a gap were 0.2 to 1.1 eV too low; no alloy or metallic compound was checked, and of magnetic compounds only two oxides, whose O vacancies were 0.3 and 0.9 eV too high."}, "notes": ["It is in an antiferromagnetic supercell of 128 atoms that repeats every 12.0 Å.", "In the compound the chemical potential of Si is at most its element's, and wherever it is lower, the vacancy costs less by as much.", "Only the neutral defect was calculated, though in a crystal with a gap a charged one may cost less.", "The remaining notes are on the crystal's structure and ground state.", "A real form can lie above another if it is made at high pressure or temperature. DFT can also misrank two forms, as r²SCAN puts rutile above anatase, and hcp Co above bcc.", "r²SCAN can choose the wrong magnetic order, or give one to a crystal that really has none."], "caution": "Some of these results are doubtful; see the notes after them.", "values": {"formation_energy_with_its_atom_put_in_its_element_eV": 6.52, "the_same_with_no_atom_moved_eV": 10.87, "element_as": "Si (space group Fd-3m)", "change_of_net_moment_muB": null}, "structure": {"cell": {"a": 5.234, "b": 6.446, "c": 5.074}, "sites": [["Mn", "4a", 0.077, 0.1252, 0], ["Si", "4a", 0.0692, 0.6249, 0.0028], ["N", "4a", 0.0511, 0.5926, 0.3441], ["N", "4a", 0.1112, 0.1579, 0.413]], "relaxed_in": "r²SCAN", "starting_structure": "a measured one from the Crystallography Open Database"}, "ground_state": {"method": "r²SCAN", "program": "dft", "energy_above_hull_meV_per_atom": 7, "magnetic_order": "antiferromagnetic"}, "notes_on_the_results": {"notes": ["Relaxing moves the nearest atoms: 4 N by 0.07 Å outwards on average. One Mn atom moves into the empty site and leaves its own, so the defect is an antisite, 4.2 Å from a vacancy of Mn. The distances that shorten by 0.4 Å or more, to under 3.6 Å, are 2 Mn–N from 3.53 to 1.81 Å, 2 Mn–N from 5.44 to 1.82 Å, 1 Mn–Mn from 5.93 to 3.10 Å, 1 Mn–Mn from 6.75 to 3.10 Å, 1 Mn–Mn from 5.23 to 3.11 Å, 1 Mn–Mn from 7.29 to 3.13 Å and 5 more, which may include new bonds.", "It has a net moment of 2.42 μB. This cell's electrons don't divide between the spins in whole numbers, as a lone defect's would, so its moment is unsure. The crystal's gap in r²SCAN is 2.48 eV, and the vacancy leaves 3.0 empty states in it, about 0.7 eV above the valence band, and 5.0 empty states in it, about 1.4 eV above the valence band (from 1.2 to 1.7 eV in this cell), and 1.0 holes in the valence band or near it.", "Many real oxides, nitrides and halides trap a hole on one or two anions beside a cation's vacancy, and a functional without exact exchange tends to spread it. So such a vacancy's empty levels may lie much deeper in the gap, and nothing here shows that it is a shallow acceptor.", "A learned potential (PET-OMat) gave DFT its first guess, and found no other low minimum by pushing the atoms around this vacancy. Ten further starting structures for DFT had a new bond or two between the vacancy's anions, or one anion moved into the empty site. Those gave no clearly lower form. The potential also relaxed nearby atoms of other elements into the empty site. Only its lowest result was a further starting structure for DFT, with one Mn moved in from 4.2 Å away, though the nearest Mn lies at 3.0 Å. That led to the lowest form. No run began with a new bond between the anions around the site that the Mn left, which might lower the form with the moved Mn. A form with the site still empty could persist behind a barrier, which wasn't calculated. Such a search can miss a still lower form. Also relaxed: the same site from its first guess, 1.96 eV higher (its largest move is N's 0.39 Å); the same site from a starting structure with bonded anions, 3.26 eV higher (its largest move is N's 0.88 Å and its shortest new contact is N–N at 1.39 Å); the same site from a starting structure with bonded anions, 3.40 eV higher (its largest move is N's 0.88 Å and its shortest new contact is N–N at 1.39 Å); the same site from a starting structure with bonded anions, 3.44 eV higher; the same site from a starting structure with bonded anions, 3.69 eV higher; the same site from a starting structure with bonded anions, 3.91 eV higher; the same site from a starting structure with an anion in the empty site, 4.16 eV higher; the same site from a starting structure with an anion in the empty site, 4.22 eV higher; the same site from a starting structure with an anion in the empty site, 4.34 eV higher. Part of that comparison is only on the relaxation's coarser k-points.", "The remaining notes are on the crystal's structure and ground state.", "The crystal lies 7 meV per atom above another structure of this formula, one from our own calculations in space group I-42d.", "Without a U, the gap in r²SCAN of a compound with moments on an open d shell can be several times too narrow."]}, "run_times": {"this_property": ["The learned potential PET-OMat, relaxations of a supercell with a vacancy (127 atoms, 1 defect position): 67 s on 16 vCPUs (Intel Xeon).", "r²SCAN relaxation in a fixed cell, 12 runs (127 atoms, 4 k-points, spin-polarised): from 59 s (6 steps) to 12 min (20 steps) on 16 vCPUs, summing to 43 min.", "r²SCAN single point, 7 runs (spin-polarised): from 14 s (16 atoms, 128 k-points) to 4.0 min (127 atoms, 16 k-points) on 16 vCPUs (Intel Xeon), summing to 10 min.", "r²SCAN single point (16 atoms, 32 k-points, spin-polarised): 12 s on 4 vCPUs (Intel Xeon).", "r²SCAN relaxation in a fixed cell, 3 runs (4 k-points, spin-polarised): from 86 s (127 atoms, 5 steps) to 3.0 min (128 atoms, 5 steps) on 16 vCPUs (Intel Xeon), summing to 5.8 min.", "r²SCAN single point, 3 runs (127 atoms, 4 k-points, spin-polarised): 6.5 to 8.2 min each on 4 vCPUs (Intel Xeon), summing to 22 min.", "r²SCAN single point (127 atoms, 16 k-points, spin-polarised): 4.7 min on 16 vCPUs (Intel Xeon).", "Together these used 19 vCPU-hours.", "Its runs, timed or not, include those on the perfect crystal, but not any shared ones behind its element's energy.", "Besides those, the learned potential PET-OMat, relaxations with an atom of another element moved into the empty site: 35 min on 16 vCPUs (AMD EPYC), for 64 vacancies at once."]}}